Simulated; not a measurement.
{"formula": "C8H4CuN2O4", "space_group": "Pnma", "property": "band gap", "method": {"name": "HSE06, without phonons or spin–orbit coupling", "program": "dft", "known_error": "In our tests on nine magnetic oxides of copper, HSE06's gap was always wider than the measured one, by 1.4 eV on average."}, "notes": ["Whether the gap is direct is judged in the zone of the magnetic cell, which is twice as large as the crystal's primitive cell and folds its bands.", "The remaining notes are on the crystal's structure and ground state.", "r²SCAN+rVV10 can choose the wrong magnetic order, or give one to a crystal that really has none."], "structure": {"cell": {"a": 7.318, "b": 6.687, "c": 15.242}, "sites": [["Cu", "4c", 0.081, 0.25, 0.1753], ["C", "4c", 0.0263, 0.25, 0.5007], ["C", "4c", 0.1485, 0.25, 0.4208], ["C", "4c", 0.3677, 0.25, 0.0598], ["C", "4c", 0.4851, 0.25, 0.1349], ["C", "8d", 0.0373, 0.6468, 0.1096], ["C", "8d", 0.1607, 0.6464, 0.2477], ["O", "4c", 0.049, 0.25, 0.5803], ["O", "4c", 0.1961, 0.25, 0.0543], ["O", "4c", 0.3162, 0.25, 0.4098], ["O", "4c", 0.4387, 0.25, 0.2151], ["N", "8d", 0.0987, 0.5441, 0.1786], ["H", "8d", -0.0178, 0.564, 0.0551], ["H", "8d", 0.2071, 0.5622, 0.3041]], "relaxed_in": "r²SCAN+rVV10", "starting_structure": "a measured one from the Crystallography Open Database"}, "values": {"band_gap_eV": 2.26, "gap_type": "direct", "least_direct_gap_eV": 2.26, "sizes_of_the_largest_moments_within_atomic_spheres_μB": {"Cu": 0.72}}, "ground_state": {"method": "r²SCAN+rVV10", "program": "dft", "energy_above_hull_meV_per_atom": 333, "band_gap_eV": 0.97, "magnetic_order": "antiferromagnetic"}, "run_times": {"this_property": ["HSE06 single point with band energies (152 atoms, 4 k-points, bands at 2 k-points, spin-polarised): 2.2 min on 32 vCPUs (AMD EPYC)."]}}